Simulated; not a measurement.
{"formula": "PaRuPH", "space_group": "P4/nmm", "property": "electric field gradients and quadrupole couplings", "method": {"name": "r²SCAN", "program": "dft", "known_error": "In our tests on 74 crystals, 83 quadrupole couplings of various elements lay typically 10% from the measured ones, and within 25% four times in five, though small ones can be far off."}, "notes": ["The gradients are for atoms at rest. Vzz is the tensor's principal value of largest size. A coupling is the size of eQVzz/h, for the isotope's tabulated quadrupole moment Q (Stone, IAEA, INDC(NDS)-0833, 2021).", "Spin–orbit coupling is left out, which can move the gradients at and beside Pa. In our tests it moved some heavy elements' by next to nothing, and Bi's in Bi₂Se₃ by over half.", "Our tests had no ²H.", "The remaining notes are on the crystal's structure and ground state.", "Few compounds of Pa have been made, so a missing competing phase is likelier than usual.", "DFT can miss strong correlation in the 5f bands of protactinium, so the real states at the Fermi level may be quite different."], "caution": "Some of these results are doubtful; see the notes after them.", "values": {"sites": {"Pa": {"Vzz_1e21_V_per_m2": null}, "Ru": {"Vzz_1e21_V_per_m2": -0.93, "asymmetry": 0.0, "isotope": "101Ru", "quadrupole_coupling_size_MHz": 10.4, "highest_NQR_line_MHz": 3.12}, "P": {"Vzz_1e21_V_per_m2": 0.62, "asymmetry": 0.0}, "H": {"Vzz_1e21_V_per_m2": -0.11, "asymmetry": 0.0, "Vzz_axis": "along c", "isotope": "2H", "quadrupole_coupling_size_MHz": 0.0075, "highest_NQR_line_MHz": 0.0056}}}, "structure": {"origin_choice": 2, "cell": {"a": 4.017, "c": 6.808}, "sites": [["Pa", "2c", 0.25, 0.25, 0.3313], ["Ru", "2a", 0.75, 0.25, 0], ["P", "2c", 0.25, 0.25, 0.8024], ["H", "2b", 0.75, 0.25, 0.5]], "relaxed_in": "r²SCAN", "starting_structure": "a calculated one from the Alexandria database"}, "ground_state": {"method": "r²SCAN", "program": "dft", "energy_above_hull_meV_per_atom": 0, "magnetic_order": "none"}, "notes_on_the_results": {"notes": ["In 10²¹ V/m², Vzz comes out as −4.57 (asymmetry 0.00) at Pa. That isn't given as a value, since the f shell may be partly filled, and this calculation can't be relied on for which of its orbitals are filled.", "At Ru and P, a coarser mesh of k-points may change the gradient by up to a quarter, or by 0.04 × 10²¹ V/m² where it is small."]}, "run_times": {"this_property": ["r²SCAN single point with electric field gradients (8 atoms, 3,584 k-points): 36 s on 16 vCPUs (Intel Xeon).", "r²SCAN single point with electric field gradients (8 atoms, 1,690 k-points): 83 s on 4 vCPUs (Intel Xeon).", "Together these used 15 vCPU-minutes."]}}